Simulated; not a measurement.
{"formula": "Sr6Mn5O15", "space_group": "R32", "property": "altermagnetism and spin splitting", "method": {"name": "r²SCAN+U (U = 1.7 eV on Mn)", "program": "dft", "known_error": "Its classing of a given order agreed with a second analysis for all 137 antiferromagnets in our tests, so it is as sure as the calculated order and structure."}, "notes": ["The remaining notes are on the crystal's structure and ground state.", "In our tests on oxides, the gap in r²SCAN with a U missed measured ones by 0.5 eV on average, and was about as often too wide as too narrow.", "r²SCAN+U can choose the wrong magnetic order, or give one to a crystal that really has none."], "structure": {"cell": {"a": 9.561, "c": 12.683}, "sites": [["Sr", "9d", 0.3546, 0, 0], ["Sr", "9e", 0.6679, 0, 0.5], ["Mn", "3a", 0, 0, 0], ["Mn", "6c", 0, 0, 0.2057], ["Mn", "6c", 0, 0, 0.4037], ["O", "9e", 0.1523, 0, 0.5], ["O", "18f", 0.0116, 0.1635, 0.1246], ["O", "18f", 0.0095, 0.8484, 0.6868]], "relaxed_in": "r²SCAN+U (U = 1.7 eV on Mn)", "starting_structure": "a guess, made by putting other elements into another crystal's structure, and relaxing or resizing it with learned potentials"}, "values": {"is_altermagnet": false, "largest_spin_moment_within_a_sphere_μB": 4.14}, "ground_state": {"method": "r²SCAN+U", "program": "dft", "energy_above_hull_meV_per_atom": 17, "magnetic_order": "antiferromagnetic"}, "notes_on_the_results": {"notes": ["In the calculated order, spins are opposed in all of the Mn3–Mn3 pairs at 2.44 Å and in all of the Mn2–Mn3 pairs at 2.51 Å. An element's sites are numbered as they come in the structure. The real crystal's pattern can be another.", "It isn't an altermagnet, since a translation takes one spin's atoms to the other's, which makes the two spins' bands the same at every k-point. None of the orders that were searched is one."]}}